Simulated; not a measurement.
{"formula": "Ni4Ge3Si", "space_group": "P2_1/m", "property": "core-level shift in X-ray photoemission", "of": {"line": "Ge 3d", "reference": "germanium, in space group 227"}, "method": {"name": "r²SCAN without spin–orbit coupling, with a core electron lifted to the Fermi level on one atom in a supercell of 64 atoms, and the valence electrons relaxed (ΔSCF). Our own script subtracts the reference crystal's result", "program": "VASP 6.6.1, with our DFT code and pydefect 0.10.1 for a charged supercell's images", "known_error": "In our tests on 43 lines of metals it missed the measured shifts by 0.3 eV on average, and Pd's and Pt's in intermetallics were about 0.6 too high."}, "notes": ["The reference is counted from its valence band's top, so the shift is higher than it would be from its Fermi level, by up to its gap. The reference's hole is corrected for its periodic images, and that is subtracted with it.", "The sites of Ge are numbered as the structure lists them, and a value without a site is the mean over its atoms.", "A positive shift is a higher binding energy than the reference's. The initial-state part is from the level's depth in the ground state, and the screening part is positive where the hole is screened less well than in the reference. Satellites, vibrations and surfaces are left out.", "The level's depth is from the crystal's own cell, and the screening part from two runs of the supercell with the same settings, with the hole and without. There the hole's atom is a species of its own, and the others may have softer PAW files.", "The reference was calculated at its measured structure."], "structure": {"cell": {"a": 5.28, "b": 3.406, "c": 11.514, "beta": 90.03}, "sites": [["Ni", "2e", 0.001, 0.25, 0.0984], ["Ni", "2e", 0.482, 0.25, 0.1567], ["Ni", "2e", 0.502, 0.25, 0.6577], ["Ni", "2e", 0.9933, 0.25, 0.5986], ["Ge", "2e", 0.3103, 0.25, 0.4579], ["Ge", "2e", 0.3122, 0.25, 0.9554], ["Ge", "2e", 0.8114, 0.25, 0.2903], ["Si", "2e", 0.8144, 0.25, 0.7921]], "relaxed_in": "r²SCAN", "starting_structure": "an ordered model of a disordered alloy, made by putting other elements into a structure from the Materials Project or the Crystallography Open Database and relaxing it with the learned potential PET-OMat"}, "values": {"binding_energy_from_the_fermi_level_eV": 29.0, "binding_energy_shift_eV": -0.36, "initial_state_part_eV": 0.0, "screening_part_eV": -0.36, "binding_energy_from_the_fermi_level_by_site_eV": {"Ge1": 29.0, "Ge2": 29.02, "Ge3": 28.98}, "binding_energy_shift_by_site_eV": {"Ge1": -0.36, "Ge2": -0.34, "Ge3": -0.38}, "initial_state_part_by_site_eV": {"Ge1": 0.01, "Ge2": 0.03, "Ge3": -0.03}, "screening_part_by_site_eV": {"Ge1": -0.37, "Ge2": -0.37, "Ge3": -0.35}, "counted_from": "the Fermi level", "reference_counted_from": "the valence band's top"}, "ground_state": {"method": "r²SCAN", "program": "our DFT code", "energy_above_hull_meV_per_atom": 21, "magnetic_order": "none"}, "run_times": {"this_property": ["Our DFT code, r²SCAN DFPT permittivity and Born charges with their ground state (2 atoms, 9×9×9 k-mesh, further k-points of its own for the field's response): 6 s on 4 vCPUs (AMD EPYC).", "pydefect, image-charge correction: 3 s on 4 vCPUs (AMD EPYC).", "Its runs, timed or not, include those on its reference."]}}